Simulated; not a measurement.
{"formula": "Ca2YNbO6", "space_group": "P2_1/c", "property": "Seebeck coefficient against doping and temperature", "of": {"carriers": "electrons"}, "method": {"name": "Boltzmann equation at a constant relaxation time, on HSE06's bands with spin–orbit coupling, as our own script fitted them to its levels and r²SCAN's", "program": "Our DFT code and BoltzTraP2 26.3.1", "known_error": "In our only tests with gaps over 1 eV in r²SCAN, on three oxides and TiCoSb, whose gaps reach 2.2 eV, it fell short of all 14 measured coefficients, typically by a third. Our checks add no k-points between the lines that a note describes, so a value can occasionally be off by several times what they show, above all where many bands cross near an edge, as in a supercell."}, "notes": ["Each mass is that of one parabolic band with as many electrons and the same conductivity or Seebeck coefficient.", "The values without an axis are for grains of all orientations side by side. In so low a symmetry the axes are the conductivity's principal ones, which are found anew at each doping and temperature.", "While one sign of carrier conducts, the coefficient depends on how the relaxation time changes with energy, and not on its length. The second set of values has scattering in proportion to the density of states, which in doped crystals missed measurements by more, nearly always falling short, and sometimes had the wrong sign.", "Doping only moves the Fermi level in the static crystal's bands, which is crude at 10²¹ per cm³. Phonon drag and polarons are left out, and whether the crystal can be so doped or so heated isn't calculated.", "The remaining notes are on the crystal's structure and ground state.", "In a wide-gap oxide of Ti, V, Nb, Ta, Mo or W, the gap in r²SCAN is typically 0 to 15% below the measured edge of absorption, by our tests."], "caution": "Some of these results are doubtful; see the notes after them.", "values": {"net_doping_per_cm3": [1e+18, 1e+19, 1e+20, 1e+21], "seebeck_coefficient_microvolt_per_K": {"300 K": [-517, -323, -164, -101], "600 K": [-687, -490, -305, -156], "900 K": [-764, -566, -371, -191]}, "seebeck_coefficient_with_scattering_by_density_of_states_microvolt_per_K": {"300 K": [-443, -249, -78, -26], "600 K": [-555, -358, -171, -59], "900 K": [-638, -440, -248, -98]}, "seebeck_coefficient_by_axis_microvolt_per_K": {"best conducting": {"300 K": [-512, -318, -156, -100], "600 K": [-681, -485, -301, -159], "900 K": [-766, -568, -373, -196]}, "second": {"300 K": [-516, -322, -170, -103], "600 K": [-698, -501, -314, -153], "900 K": [-765, -567, -371, -186]}, "third": {"300 K": [-527, -333, -169, -99], "600 K": [-682, -485, -300, -154], "900 K": [-761, -563, -368, -189]}}, "conductivity_over_relaxation_time_1e18_per_ohm_m_s": {"300 K": [0.025, 0.25, 2.3, 19], "600 K": [0.02, 0.2, 2.0, 17], "900 K": [0.017, 0.17, 1.7, 16]}, "conductivity_over_relaxation_time_by_axis_1e18_per_ohm_m_s": {"best conducting": {"300 K": [0.03, 0.29, 2.7, 20], "600 K": [0.023, 0.23, 2.2, 19], "900 K": [0.019, 0.19, 1.9, 18]}, "second": {"300 K": [0.023, 0.23, 2.1, 20], "600 K": [0.02, 0.2, 2.0, 18], "900 K": [0.017, 0.17, 1.7, 16]}, "third": {"300 K": [0.022, 0.21, 2.1, 16], "600 K": [0.018, 0.18, 1.7, 15], "900 K": [0.015, 0.15, 1.5, 13]}}, "fermi_level_above_the_conduction_band_bottom_eV": {"300 K": [-0.09, -0.02, 0.06, 0.18], "600 K": [-0.25, -0.13, 0.0, 0.15], "900 K": [-0.45, -0.28, -0.09, 0.11]}, "conductivity_mass_in_electron_masses": {"300 K": [1.1, 1.1, 1.2, 1.5], "600 K": [1.4, 1.4, 1.4, 1.6], "900 K": [1.6, 1.6, 1.6, 1.8]}, "seebeck_mass_in_electron_masses": {"300 K": [1.2, 1.2, 1.5, 3.6], "600 K": [2.2, 2.3, 2.5, 3.2], "900 K": [2.7, 2.7, 2.8, 2.9]}, "highest_power_factor_over_relaxation_time_1e10_W_per_m_K2_s": {"300 K": 19, "600 K": 42, "900 K": 57}, "doping_at_that_power_factor_per_cm3": {"300 K": 1e+21, "600 K": 1e+21, "900 K": 1e+21}, "seebeck_coefficient_at_that_power_factor_microvolt_per_K": {"300 K": -101, "600 K": -156, "900 K": -191}, "gap_of_these_bands_eV": 5.03}, "structure": {"cell": {"a": 5.582, "b": 5.817, "c": 9.787, "beta": 124.66}, "sites": [["Ca", "4e", 0.2618, 0.0546, 0.7465], ["Y", "2a", 0, 0, 0], ["Nb", "2d", 0.5, 0, 0.5], ["O", "4e", 0.1531, 0.0489, 0.2666], ["O", "4e", 0.2655, 0.6835, 0.0548], ["O", "4e", 0.3877, 0.2148, 0.0663]], "relaxed_in": "r²SCAN", "starting_structure": "a calculated one from the Materials Project"}, "ground_state": {"method": "r²SCAN", "program": "our DFT code", "energy_above_hull_meV_per_atom": 10, "magnetic_order": "none"}, "notes_on_the_results": {"notes": ["The bands are r²SCAN's, corrected by a fit to HSE06's own levels at 38 k-points. Near the edges the fit misses a point that is left out of it by about 7 meV, on average.", "The bands have a gap of 5.03 eV, against a gap of 3.96 eV in r²SCAN with spin–orbit coupling.", "Within 0.3 eV of their bottom, the conduction bands have minima at Γ (one valley), at the zone-boundary point k = (0.5, 0.5, −0.5) (one valley, 0.13 eV higher), at the zone-boundary point k = (0.5, 0.5, −0.5) (one valley, 0.14 eV higher), at Γ (one valley, 0.15 eV higher) and further off at other points. Here k is in the reciprocal axes of the conventional cell. Valleys with a barrier of under 15 meV between them count as one. Where two bands cross, the interpolation can make the crossing look like a valley.", "The sums count the calculated bands' states within 1.2 eV of the band edges, with BoltzTraP2's limit on the Fermi function's argument (fd._FD_XMAX) set to 60. For the second set, our script finds the mean squared velocity at each energy in bins of 0.005 meV, on up to eight randomly shifted k-meshes.", "BoltzTraP2 interpolated the bands from 679 k-points that symmetry leaves distinct, and misses further points near the edges by about 2 meV. The crystal's lattice planes lie up to 8.0 Å apart, so each k-point near a band edge was put on a line of 12 across the zone, at right angles to those planes. As a check, the sums were repeated with lines of half as many, and with a Fourier series that is smoother from one line to the next, each time with other random shifts. That changes the given tables of Seebeck coefficients and conductivities by 2% or less, with a coefficient's size taken as at least 86 μV/K and at most 500.", "The highest power factor is sought among the dopings of 10¹⁷ to 10²¹ per cm³ that give the coefficient the carriers' own sign, and leave the Fermi level within 0.5 eV of the gap. At 300, 600 and 900 K it is still rising at one of those limits.", "The remaining notes are on the crystal's structure and ground state.", "An estimate puts this formula's other structure higher. It rests on a stored DFT result in VASP's r²SCAN, shifted by a fit to the scale of our DFT code's r²SCAN. Only the shift depends on a structure that a learned potential relaxed."]}, "run_times": {"this_property": ["Our DFT code, r²SCAN+SOC single point with band energies, 7 runs (20 atoms, 36 k-points): from 15 s (bands at 4 k-points) to 95 s (bands at 75 k-points) on 16 vCPUs (Intel Xeon), summing to 5.5 min.", "Gaussian-process model of a hybrid's correction to the bands, 3 runs: 2 s each on 4 vCPUs (AMD EPYC), summing to 6 s.", "Our DFT code, HSE06+SOC single point with band energies, 3 runs (20 atoms, 18 k-points, light settings): from 62 s (bands at 9 k-points) to 2.4 min (bands at 12 k-points) on 16 vCPUs, summing to 5.8 min.", "Our DFT code, r²SCAN+SOC single point with band energies, 5 runs (20 atoms, 36 k-points): from 51 s (bands at 90 k-points) to 2.0 min (bands at 91 k-points) on 16 vCPUs (Intel Xeon), summing to 7.7 min.", "BoltzTraP2, band interpolation and Boltzmann transport, 3 runs (20 atoms, 23 bands): from 30 s to 37 s (both of those: 679 irreducible k-points) on 4 vCPUs (AMD EPYC), summing to 1.7 min.", "BoltzTraP2, band interpolation and search for valleys (20 atoms, 23 bands, 232 irreducible k-points): 3 s on 4 vCPUs (AMD EPYC).", "Together these used 5.2 vCPU-hours."]}}